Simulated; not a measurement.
{"formula": "ZnSnO3", "space_group": "R3c", "property": "point defect", "of": {"defect": "interstitial Sn"}, "method": {"name": "r²SCAN supercell at one k-point, searched from several starting structures in PBEsol, relaxed in VASP, given its energies by single points in our DFT code, corrected for its size, and set against HSE06's band edges", "program": "VASP 6.6.1 for the supercells' structures, with our DFT code for their energies, our DFT code for the band edges and the permittivity, and pydefect 0.10.1 for the correction", "known_error": "This sort of defect wasn't checked systematically, but donors' levels deeper than 0.1 eV were 0.4 eV from measured ones on average, and anion vacancies' 0.6 eV; formation energies were 0.5 eV off for Schottky and Frenkel pairs, nearly all in halides, and a like calculation of neutral oxygen vacancies was 0.8 eV off. All those tests but the oxygen vacancies' had VASP's energies for the supercells, and not our DFT code's. The cells weren't relaxed again in our DFT code, which would usually change the energies only slightly."}, "notes": ["Charges from +4 to 0 were calculated, in a supercell of 80 atoms whose images lie 10.5 Å apart. There, at one mean-value k-point, away from Γ, VASP relaxed 17 defect structures with PBEsol, and then, with r²SCAN, the best at each charge that the defect held. A relaxation stops, often at its first step in the second functional, once it is predicted to gain under 4 meV more in the first or 8 meV in the second, and that gain is counted. One that runs out of steps may have up to 50 meV left. The size correction (after Kumagai and Oba) uses a static permittivity of 13 to 22 by axis.", "The remaining notes are on the crystal's structure and ground state.", "The gap of an oxide of Zn, Cd, In or tetravalent Sn in r²SCAN is often half the real one."], "caution": "Some of these results are doubtful; see the notes after them.", "values": {"host_band_gap_eV": 3.14, "stable_charges": [4, 2], "further_charges_may_be_stable": true, "transition_levels": [{"charges": "+4/+2", "above_valence_band_eV": null, "below_conduction_band_eV": null}], "formation_energy_with_fermi_level_at_valence_band_top_eV": {"+4": -8.24, "+2": null}, "formation_energy_with_fermi_level_in_mid_gap_eV": -1.96, "growth_for_these_energies": {"favours_the_defect": "most", "chemical_potentials_from_elements_at_0_K_eV": {"Sn": 0.0}, "in_equilibrium_with": ["the phases into which the crystal would decompose, in its place", "elemental Sn"]}, "opposite_growth": {"chemical_potentials_from_elements_at_0_K_eV": {"Sn": -3.41}, "in_equilibrium_with": ["the phases into which the crystal would decompose, in its place", "O₂ gas at 1000 K and 1 bar", "solid ZnO from the Materials Project"], "adds_to_formation_energy_eV": 3.41}}, "structure": {"cell": {"a": 5.27, "c": 14.02}, "sites": [["Zn", "6a", 0, 0, 0], ["Sn", "6a", 0, 0, 0.2179], ["O", "18b", 0.0358, 0.3569, 0.2876]], "relaxed_in": "r²SCAN", "starting_structure": "a calculated one from the Materials Project"}, "ground_state": {"method": "r²SCAN", "program": "our DFT code", "energy_above_hull_meV_per_atom": 32, "magnetic_order": "none"}, "notes_on_the_results": {"notes": ["Aligned by the mean electrostatic potential, HSE06's valence-band top lies 0.94 eV below r²SCAN's, and its conduction-band bottom 0.19 eV above r²SCAN's, whose gap is 2.01 eV with the supercell's settings. These values leave out spin–orbit coupling, which hardly changes the ground state's gap. Unless it is said below, a deep level stays put while those edges move, so its depth changes by that edge's shift.", "The formation energies and levels are from single points in our DFT code with r²SCAN, at the same k-point, on the structures that VASP relaxed: the perfect cell's and the defect's at a charge of +4, and also as the trapped electron distorts it. The elements' energies are our DFT code's too, as the chemical potentials are. The structures, the spins, the orbitals that decide which states count and the band masses are VASP's. So are r²SCAN's own gap and band edges above. Any other structure's energy is VASP's, plus the two codes' difference at the nearest of those charges.", "The level (+4/+2) isn't given: a further electron may well be held like the one before it, but this method can't show how deeply. It isn't known whether the defect can turn negative.", "At a charge of +4, it has 6 O at 1.99 to 2.18 Å, and one Zn atom has moved 3.2 Å away from it.", "These energies put the crystal 32 meV per atom above its competing phases of other formulas, so it is taken as level with them, which narrows the chemical potentials' range or fixes them.", "These further numbers aren't settled. States at a charge of +1 and 0 aren't counted, since some of the charge is in a band. If they are counted, then by r²SCAN's own states, at +4, +1 and 0, without the trapped one, (+1/0) lies 1.08 eV inside the conduction band. A carrier in a wide orbital is counted from its band edge there, and moves with it from r²SCAN to HSE06. The energy of so spread an electron depends on the cell. At its one k-point, the perfect crystal's lowest empty level lies 1.11 eV above the conduction-band bottom. The distortion that traps the electron costs 1.36 eV, so that its light would peak at 1.74 eV.", "Whether a charge more negative than +2 is stable isn't known, since that turns on an energy that this method can't give.", "These numbers aren't settled, and are only for information. With the Fermi level at the valence-band top, the formation energy came out at −2.11 eV or less at a charge of +2, 0.97 eV or less at +1 and 4.10 eV or less at 0. A bound isn't a run's energy, but that of the next charge with a weakly bound carrier added.", "With the Fermi level at the valence-band top, the formation energy is −5.14 eV at a charge of +3. By these runs that charge is never stable.", "O₂ is taken as no richer than at 1000 K and 1 bar, and all else is at 0 K. With the Fermi level less than 2.06 eV above the valence-band top its energy is below zero, so it would form until it had pushed the Fermi level back.", "The size correction reaches 3.3 eV, so the energy at a charge of +4 is less sure. Only its likeliest places were calculated, so a lower one may have been missed. At a charge of +4 it has pushed one Zn so far that it may have taken that atom's site, and left that atom as the interstitial. The two may then cost less apart. Only the nearest neighbours are listed, so longer bonds may be left out. HSE06 often makes so wide a gap too narrow, by a few tenths of an eV or, in the widest, by over 2 eV, so levels may lie further from one edge or both than is given, and one just inside the true gap may be missed. The edges' error also passes into the formation energies of charged states, and of those with a shallow or localised carrier.", "The remaining notes are on the crystal's structure and ground state.", "Only estimates put some other structures of this formula higher, so one may still be lower. They rest partly on a stored DFT result in VASP's r²SCAN+rVV10, shifted by a fit to the scale of our DFT code's r²SCAN, and partly on a structure that a learned potential relaxed, and DFT didn't."]}, "run_times": {"this_property": ["Our DFT code, r²SCAN single point, 4 runs: from 4 s (10 atoms, 108 k-points) to 2.4 min (80 atoms, 1 k-point) on 4 vCPUs, summing to 7.0 min.", "Our DFT code, HSE06 single point (10 atoms, 108 k-points): 14 s on 16 vCPUs (Intel Xeon).", "Our DFT code, r²SCAN single point with band energies, 2 runs (10 atoms, 196 k-points): 5 s (bands at 4 k-points) and 9 s (bands at 18 k-points) on 4 vCPUs.", "Our DFT code, r²SCAN DFPT Γ-point phonons, permittivity and Born charges with their ground state (10 atoms, 5×5×5 k-mesh, further k-points of its own for the field's response): 28 s on 16 vCPUs (AMD EPYC).", "pydefect, finite-size charge corrections, 21 runs: 2 to 4 s each on 4 vCPUs, summing to 46 s.", "Its runs, timed or not, include those on the perfect crystal, and any on an element, but not those behind its hull of competing phases."]}}